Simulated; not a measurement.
{"subject": "A step of wet etching: the Si–Si bond of SiH₂(SiH₃)–SiH₃, attacked in water by H₂SO₅, as an oxidant, with 3 further water molecules", "context": "The cluster is a free molecule that stands for one site of silicon, with no lattice to hold it. The etchant is met in sulfuric acid with H₂O₂. Clusters and etchants are crossed systematically, so this needn't be a workable etch, and one step's rate isn't a film's etch rate.", "cluster_smiles": "[SiH3][SiH2:1][SiH3:2]", "etchant_smiles": "[OH:3][O:4]S(O)(=O)=O", "numbered_atoms": "1 is the centre, 2 leaves it, and 3 or an atom like it attacks, and parts from 4. Protons on N, O, S and halogens are free to move, so the names are of the starting forms.", "total_charge": 0, "method": {"search": "A learned potential (OrbMol-v2), with a correction for the solvent that we fitted to DFT, searched at random for the complexes, intermediates and saddles, with protons passing directly or by way of the other molecules. It kept only paths on which the named etchant breaks the named bond, though a water may bind the centre too, and which leave the cluster's other bonds whole. So an attack by another of the molecules, on another bond or on a capping group may be faster. Most of that search ran on a quicker network that we taught to copy the potential, which then refined the lowest. A further search sought only a 1,2-shift, in which the oxidant's O binds one end of the bond, and the other end moves on to it as the oxidant splits. All structures are closed shells, so no path by way of radicals, or of the solid's own electrons and holes, was searched.", "structures_and_vibrations": "B3LYP-D4 in PySCF, in a C-PCM continuum of water with SMD's radii (but at least 2 Å for metals), then converged the lowest candidates, followed each saddle downhill to both its ends by relaxations in short steps, and gave the vibrations, by differences of its forces. Its basis is def2-SVP on H to F, and def2-TZVP on heavier atoms without the main groups' f functions, with diffuse functions on N, chalcogens and halogens. Every structure, vibration and energy here is from DFT or beyond. ", "energies": "Final energies are single points by PySCF, in the def2-TZVPD basis with density fitting, in SMD's continuum of water at 25 °C, with SMD18's radii for Br and I and at least 2 Å for each metal. Elements past Kr have def2's scalar-relativistic core potentials, and there is no other relativity, no spin–orbit coupling and no counterpoise correction. The second continuum is C-PCM, with 1.2 times the van der Waals radii (1.32 Å for H, and at least 2.4 Å for metals) and no surface tensions. The values in a vacuum are on the same structures. There most ions with two or more negative charges don't bind their last electrons, which only the basis holds in. CCSD(T) is a composite estimate of its basis limit in a vacuum, with ωB97M-V's solvation energy added: Hartree–Fock in quadruple zeta, MP2's correlation extrapolated from triple and quadruple zeta (both by PySCF), and Psi4's DLPNO-CCSD(T) less its local MP2 in triple zeta, with its normal cut-offs, but for a tight one on pairs and looser ones on triples. The bases are jun-cc-pV(n+d)Z for H, B to F and Al to Cl, cc-pwCVnZ for the d block, and aug-cc-pwCVnZ less its highest diffuse shell for the heavier p block, with core potentials from Cu on. The d block's outer cores and the heavier p block's d shells are correlated, and other cores are frozen. On 14 small reactions of ours, the local approximation was 0.014 eV (0.6% of their mean size) from canonical CCSD(T) on average, and at most 0.04 eV (3%), and bound every complex a little too weakly.", "charges_and_bond_orders": "Charges, Wiberg's bond orders (both in intrinsic atomic orbitals) and frontier levels are ωB97M-V's in SMD. Atoms are numbered by their lines in that point's own structure, and angles are in degrees.", "free_energies": "A free energy adds to each method's energy the zero-point and thermal terms of a rigid rotor and harmonic oscillator, with Grimme's free-rotor entropy for soft modes, at 1 mol/L. Each state is the lowest arrangement that was found for it, with no symmetry number or entropy of conformers, so values are for one bond. Changes of conformer and of hydrogen bonds, the moves of protons away from an intermediate's centre or within the reactants' and products' complexes, and a metal's uptake of water are all taken to be fast.", "barriers_and_rates": "The barrier is the largest rise in free energy along the path, from the separate reactants, their complex, or any intermediate that is reached before that rise's top. B3LYP-D4, with estimated thermal terms, judges which minima off the path are so reached. But where such a minimum seemed deep enough to raise the barrier, and its way in lay within about 30 kJ/mol of that top, ωB97M-V at 25 °C settles it for all methods. Every method's barrier is along the path that is lowest by ωB97M-V, which needn't be its own lowest. Rates are Eyring's, with no tunnelling or recrossing. The continuum is that of pure water at 25 °C at every temperature, which is a rough stand-in for a hot or concentrated bath, and its own entropy is counted in the energy. Bringing molecules together costs a gas's entropy here, so a barrier from the separate reactants probably grows too fast with temperature, by roughly 15 kJ/mol in 100 K, and these rates give no reliable activation energy."}, "known_errors": "These calculations missed their check against measurements, in every method. On 31 measured rates of molecules in water, ωB97M-V's barriers are 13 kJ/mol (17%) off on average, which is over a hundredfold in rate. It orders 49 of 53 clearly different pairs of molecules' rates rightly, but its differences are about as far off as the measured ones are large. Against 19 etch rates of Si, Ge and their compounds, each taken as one site's barrier, it's 27 kJ/mol (30%) off, and orders only 16 of 21 clear pairs rightly, so it doesn't predict selectivities. Its 22 activation energies are 30 kJ/mol (51%) too low on average. No molecule tested an oxidation, fluoride's attack on Si, or any bond of Si or Ge but Si–O, and nothing tested HfO₂, ZrO₂, a low-k film or any III–V compound but AlN. For Si–Si and Si–H bonds, ωB97M-V's barriers are 4 kJ/mol (5%) off on average against five etch rates of silicon, in baths with no oxidant. In our oxidations by peroxides, ωB97M-V is on average 14 kJ/mol (about 12% of the barrier) above CCSD(T) at 100 highest saddles whose O–O is over 1.7 Å, by up to 49, but on average level with it at 292 shorter ones. So a barrier with a long O–O is probably too high, and its choice between two mechanisms with unlike O–O lengths is unreliable. The products' complex is the lowest oxidised form that was found, which may lie further steps beyond the last saddle. In our own tests, three new searches in place of the one, with an earlier and less thorough way of following them up, moved 102 barriers by 4 kJ/mol (6%) on average, 13 of them by over 10, and by at most 26. Converging and vibrating the structures again in a triple-zeta basis on every atom moved 21 smaller cases' barriers by 1.2 kJ/mol (1.4%) on average, and by at most 4. The forces leave out the grid's response. Adding it, on a finer grid, moved 34 structures' free energies by 0.3 kJ/mol on average (0.4% of a typical barrier), and by at most 3.", "separate_reactants": {"about": "The zero of every level is the cluster alone at 1 mol/L, and the etchant together with its waters at 1 mol/L, each in the continuum. That leaves out the coming together of HSO₅⁻ and H₃O⁺ from a dilute bath, whose free energy is +20 kJ/mol by ωB97M-V at 1 mol/L, from three waters round each.", "cluster": {"centre": "Si2", "centre's_charge": 0.2, "centre's_neighbours": [{"atoms": "Si2–Si3", "group": "SiH₃, which leaves", "length_ang": 2.348, "bond_order": 1.01, "charge": 0.4}, {"atoms": "Si2–Si1", "group": "SiH₃", "length_ang": 2.347, "bond_order": 1.01, "charge": 0.4, "angle_from_the_leaving_atom": 111}, {"atoms": "Si2–H7", "group": "H", "length_ang": 1.489, "bond_order": 0.96, "charge": -0.11, "angle_from_the_leaving_atom": 110}, {"atoms": "Si2–H8", "group": "H", "length_ang": 1.489, "bond_order": 0.96, "charge": -0.11, "angle_from_the_leaving_atom": 110}], "highest_filled_eV": -9.796, "lowest_empty_eV": 1.121}, "etchant_with_its_waters": {"molecules": "HSO₅⁻ + H₃O⁺ + 2 H₂O", "highest_filled_eV": -10.793}}, "mechanism": "oxidation in one step", "lowest_path_found": [{"point": "the reactants' complex", "molecules": "HSO₅⁻ + Si₃H₈ + H₃O⁺ + 2 H₂O", "free_energy_at_25_C_kJ_per_mol": {"ωB97M-V": 31.6, "PBE0-D3(BJ)": 31.8, "r²SCAN-D4": 32.1, "LC-ωPBE-D3(BJ)": 31.1, "ωB97M-V in C-PCM": 35.0}, "energy_without_thermal_terms_by_ωB97M-V_kJ_per_mol": -19.2, "centre": "Si2", "centre's_charge": 0.2, "centre's_neighbours": [{"atoms": "Si2–Si3", "group": "SiH₃, which leaves", "length_ang": 2.348, "bond_order": 1.01, "charge": 0.4}, {"atoms": "Si2–Si1", "group": "SiH₃", "length_ang": 2.348, "bond_order": 1.01, "charge": 0.4, "angle_from_the_leaving_atom": 110}, {"atoms": "Si2–H16", "group": "H", "length_ang": 1.484, "bond_order": 0.96, "charge": -0.11, "angle_from_the_leaving_atom": 110}, {"atoms": "Si2–H17", "group": "H", "length_ang": 1.491, "bond_order": 0.96, "charge": -0.11, "angle_from_the_leaving_atom": 109}]}, {"point": "saddle 1", "what": "Between the two ends of its descents, Si2–O4 forms, Si3–O4 forms, Si2–Si3 breaks, O4–O5 breaks, H21 moves from O4 to O12 and H25 moves from O11 to O7.", "unstable_mode_per_cm": "564i", "that_mode_mostly_changes": ["O4–O5", "Si2–O4", "Si3–O4"], "free_energy_at_25_C_kJ_per_mol": {"ωB97M-V": 134.3, "PBE0-D3(BJ)": 117.3, "r²SCAN-D4": 89.8, "LC-ωPBE-D3(BJ)": 148.1, "ωB97M-V in C-PCM": 152.1}, "energy_without_thermal_terms_by_ωB97M-V_kJ_per_mol": 87.5, "centre": "Si2", "centre's_charge": 0.18, "centre's_neighbours": [{"atoms": "Si2–Si3", "group": "SiH₃(O), which leaves", "length_ang": 2.435, "bond_order": 0.77, "charge": 0.6}, {"atoms": "Si2–Si1", "group": "SiH₃", "length_ang": 2.346, "bond_order": 1.01, "charge": 0.39, "angle_from_the_leaving_atom": 102}, {"atoms": "Si2–O4", "group": "O(O)(Si)", "length_ang": 2.629, "bond_order": 0.15, "charge": -0.5, "hydrogen_bonds_accepted": 1, "angle_from_the_leaving_atom": 43}, {"atoms": "Si2–H16", "group": "H", "length_ang": 1.492, "bond_order": 0.94, "charge": -0.12, "angle_from_the_leaving_atom": 105}, {"atoms": "Si2–H17", "group": "H", "length_ang": 1.486, "bond_order": 0.94, "charge": -0.13, "angle_from_the_leaving_atom": 124}], "other_changing_bonds": [{"atoms": "Si3–O4", "length_ang": 1.885, "bond_order": 0.38}, {"atoms": "O4–O5", "length_ang": 1.639, "bond_order": 0.75}, {"atoms": "O4–H21", "length_ang": 1.336, "bond_order": 0.31}, {"atoms": "O7–H25", "length_ang": 1.434, "bond_order": 0.23}, {"atoms": "O11–H25", "length_ang": 1.055, "bond_order": 0.59}, {"atoms": "O12–H21", "length_ang": 1.116, "bond_order": 0.52}]}, {"point": "the products' complex", "molecules": "HSO₄⁻ + Si₃H₈O + H₃O⁺ + 2 H₂O", "free_energy_at_25_C_kJ_per_mol": {"ωB97M-V": -470.1, "PBE0-D3(BJ)": -447.4, "r²SCAN-D4": -450.8, "LC-ωPBE-D3(BJ)": -467.6, "ωB97M-V in C-PCM": -468.5}, "energy_without_thermal_terms_by_ωB97M-V_kJ_per_mol": -526.8, "centre": "Si2", "centre's_charge": 0.83, "centre's_neighbours": [{"atoms": "Si2–Si3", "group": "SiH₃(O), which leaves", "length_ang": 3.104, "bond_order": 0, "charge": 1.01}, {"atoms": "Si2–Si1", "group": "SiH₃", "length_ang": 2.356, "bond_order": 0.97, "charge": 0.36}, {"atoms": "Si2–O4", "group": "O(Si)", "length_ang": 1.679, "bond_order": 0.69, "charge": -0.99, "hydrogen_bonds_accepted": 1}, {"atoms": "Si2–H16", "group": "H", "length_ang": 1.487, "bond_order": 0.92, "charge": -0.16}, {"atoms": "Si2–H17", "group": "H", "length_ang": 1.481, "bond_order": 0.94, "charge": -0.14}]}], "barrier": {"at_25_C_kJ_per_mol": {"ωB97M-V": 134.3, "PBE0-D3(BJ)": 117.3, "r²SCAN-D4": 89.8, "LC-ωPBE-D3(BJ)": 148.1, "ωB97M-V in C-PCM": 152.1}, "range_over_the_methods_kJ_per_mol": 62.3, "that_range_as_percent_of_ωB97M-V's_barrier": 46, "by_ωB97M-V_it_runs": "from the separate reactants to saddle 1", "its_parts_by_ωB97M-V_kJ_per_mol": {"energy_in_a_vacuum": 195.4, "the_continuum": -107.9, "zero_point_energy": -4.7, "thermal_enthalpy": 0.2, "minus_T_times_entropy": 51.3}, "the_same_rise_by_the_structures'_B3LYP-D4_kJ_per_mol": 121.6}, "rates": [{"celsius": 25, "barrier_by_ωB97M-V_kJ_per_mol": 134.3, "log10_of_the_rate_per_second_with_1_mol_per_L_of_etchant_with_its_parts_together": {"ωB97M-V": -10.7, "PBE0-D3(BJ)": -7.8, "r²SCAN-D4": -2.9, "LC-ωPBE-D3(BJ)": -13.1, "ωB97M-V in C-PCM": -13.9}}, {"celsius": 80, "barrier_by_ωB97M-V_kJ_per_mol": 144.5, "log10_of_the_rate_per_second_with_1_mol_per_L_of_etchant_with_its_parts_together": {"ωB97M-V": -8.5, "PBE0-D3(BJ)": -6.0, "r²SCAN-D4": -1.9, "LC-ωPBE-D3(BJ)": -10.5, "ωB97M-V in C-PCM": -11.1}}, {"celsius": 130, "barrier_by_ωB97M-V_kJ_per_mol": 153.7, "log10_of_the_rate_per_second_with_1_mol_per_L_of_etchant_with_its_parts_together": {"ωB97M-V": -7.0, "PBE0-D3(BJ)": -4.8, "r²SCAN-D4": -1.2, "LC-ωPBE-D3(BJ)": -8.8, "ωB97M-V in C-PCM": -9.3}}], "rival_saddles": [{"between_the_same_states_as": "saddle 1", "point": "saddle 2", "what": "Between the two ends of its descents, Si2–O4 forms, Si3–O4 forms, Si2–Si3 breaks, O4–O5 breaks, H21 moves from O4 to O12 and H26 moves from O11 to O7.", "unstable_mode_per_cm": "572i", "that_mode_mostly_changes": ["O4–O5", "Si3–O4", "Si2–O4"], "free_energy_at_25_C_kJ_per_mol": {"ωB97M-V": 135.1, "PBE0-D3(BJ)": 113.0, "r²SCAN-D4": 82.4, "LC-ωPBE-D3(BJ)": 154.3, "ωB97M-V in C-PCM": 145.1}, "energy_without_thermal_terms_by_ωB97M-V_kJ_per_mol": 86.6, "centre": "Si2", "centre's_charge": 0.24, "centre's_neighbours": [{"atoms": "Si2–Si3", "group": "SiH₃(O), which leaves", "length_ang": 2.454, "bond_order": 0.76, "charge": 0.54}, {"atoms": "Si2–Si1", "group": "SiH₃", "length_ang": 2.349, "bond_order": 0.99, "charge": 0.4, "angle_from_the_leaving_atom": 104}, {"atoms": "Si2–O4", "group": "OH(O)(Si)", "length_ang": 2.62, "bond_order": 0.15, "charge": -0.42, "hydrogen_bonds_accepted": 0, "angle_from_the_leaving_atom": 48}, {"atoms": "Si2–H16", "group": "H", "length_ang": 1.482, "bond_order": 0.95, "charge": -0.12, "angle_from_the_leaving_atom": 124}, {"atoms": "Si2–H17", "group": "H", "length_ang": 1.489, "bond_order": 0.95, "charge": -0.1, "angle_from_the_leaving_atom": 98}], "other_changing_bonds": [{"atoms": "Si3–O4", "length_ang": 2.084, "bond_order": 0.29}, {"atoms": "O4–O5", "length_ang": 1.699, "bond_order": 0.69}, {"atoms": "O7–H26", "length_ang": 1.554, "bond_order": 0.17}]}], "net_reaction": {"about": "That bond's reaction with the neutral reagent, between separate molecules in the continuum with no explicit water, each at 1 mol/L but for water, which is pure. The path's own products may differ from these, as by taking up water. Against eight measured equilibria, ωB97M-V's net reactions are 28 kJ/mol (109%) too favourable for the four in which HF replaces a borate's OH, and 6 (47%) off on average for the rest.", "smiles": "O=S(=O)(O)OO + [SiH3][SiH2][SiH3] >> O=S(=O)(O)O + [SiH3]O[SiH2][SiH3]", "free_energy_at_25_C_kJ_per_mol": {"ωB97M-V": -512.2, "PBE0-D3(BJ)": -485.3, "r²SCAN-D4": -491.1, "LC-ωPBE-D3(BJ)": -504.8, "CCSD(T)": -518.3, "ωB97M-V in C-PCM": -513.3}, "energy_without_thermal_terms_by_ωB97M-V_kJ_per_mol": -517.1}, "starts_in_the_search": 14778, "doubts": ["Some of these results are doubtful; see the notes after them."], "series": ["Si–SiH₃, with H or SiH₃ on the centre, in which what changes is the number of SiH₃ groups on the centre", "Si(SiH₃)–SiH₃, with H or OH on the centre, in which what changes is the number of OH groups on the centre", "Si(SiH₃)–SiH₃, with H or F on the centre, in which what changes is the number of F groups on the centre", "MH₂ with two M′H₃ groups, one of which leaves, in which what changes is the elements M and M′", "SiH₂(SiH₃)–SiH₃ with each etchant"], "structures_ang": {"the separate cluster": ["Si 0.111 -1.782 0.814", "Si -0.860 0.305 0.353", "Si 0.521 1.559 -1.073", "H 0.327 -2.533 -0.451", "H 1.427 -1.596 1.481", "H -0.759 -2.597 1.703", "H -2.189 0.105 -0.289", "H -1.071 1.049 1.626", "H -0.070 2.893 -1.359", "H 0.709 0.839 -2.360", "H 1.854 1.757 -0.445"], "the reactants' complex": ["Si -1.542 -2.044 1.192", "Si -3.011 -0.855 -0.201", "Si -2.552 -1.316 -2.457", "O -0.137 1.112 -1.378", "O 0.656 2.095 -0.690", "S 0.036 2.412 0.820", "O -0.015 1.119 1.504", "O 1.090 3.295 1.293", "O -1.260 3.018 0.633", "O 1.677 -0.929 -1.158", "O 2.233 -0.229 1.281", "O 3.626 1.903 1.272", "H -0.145 -1.952 0.705", "H -1.935 -3.480 1.186", "H -1.597 -1.556 2.595", "H -2.929 0.605 0.056", "H -4.405 -1.290 0.098", "H -1.104 -1.149 -2.746", "H -2.926 -2.721 -2.769", "H -3.318 -0.418 -3.361", "H 0.463 0.320 -1.334", "H 2.897 2.555 1.342", "H 1.286 -1.817 -1.209", "H 2.372 -0.905 -1.837", "H 1.342 0.191 1.488", "H 2.897 0.567 1.282", "H 4.167 2.032 2.067", "H 2.134 -0.562 0.325"], "saddle 1": ["Si 2.692 -1.920 -0.264", "Si 1.767 0.080 -1.071", "Si -0.005 -0.717 -2.538", "O -0.844 -0.196 -0.933", "O -2.428 -0.582 -0.762", "S -2.615 -1.389 0.601", "O -2.305 -0.435 1.694", "O -4.030 -1.711 0.559", "O -1.711 -2.522 0.599", "O 0.172 2.581 1.803", "O -0.080 0.137 2.637", "O -1.242 2.159 -0.388", "H 2.796 -2.931 -1.350", "H 1.805 -2.467 0.799", "H 4.047 -1.727 0.321", "H 2.734 0.769 -1.973", "H 1.545 0.977 0.093", "H -0.866 0.155 -3.387", "H 1.111 -0.987 -3.560", "H -0.510 -2.109 -2.395", "H -1.022 1.101 -0.668", "H 0.638 -0.425 2.292", "H -0.177 3.240 2.427", "H 1.086 2.853 1.609", "H -0.991 -0.169 2.202", "H 0.093 1.094 2.337", "H -0.702 2.396 0.428", "H -0.958 2.745 -1.112"], "the products' complex": ["Si -0.749 -2.193 0.829", "Si -0.933 -0.634 2.586", "Si 1.844 0.751 2.517", "O 0.188 0.603 2.410", "O -0.996 2.661 1.116", "S -0.846 2.135 -0.388", "O -1.561 3.125 -1.166", "O 0.594 2.090 -0.659", "O -1.451 0.799 -0.406", "O 0.635 -1.316 -3.151", "O -1.739 -0.646 -2.687", "O 2.025 -0.022 -1.538", "H -0.535 -3.555 1.390", "H 0.412 -1.858 -0.030", "H -1.984 -2.220 0.009", "H -0.677 -1.279 3.901", "H -2.262 0.019 2.623", "H 2.279 0.340 3.872", "H 2.484 -0.120 1.504", "H 2.167 2.171 2.270", "H -0.568 2.003 1.725", "H 2.222 -0.570 -0.761", "H 0.891 -1.062 -4.055", "H 1.240 -0.768 -2.467", "H -2.106 -0.072 -3.378", "H -1.692 -0.087 -1.872", "H -0.367 -1.029 -3.000", "H 1.485 0.735 -1.193"], "saddle 2": ["Si 2.829 -0.700 1.905", "Si 1.696 -1.028 -0.127", "Si 0.070 -2.798 0.370", "O -0.919 -1.087 -0.292", "O -2.556 -0.771 -0.618", "S -2.656 -0.302 -2.144", "O -1.847 0.924 -2.266", "O -4.087 -0.057 -2.260", "O -2.148 -1.369 -2.985", "O 1.265 3.255 -0.821", "O -1.115 2.461 -0.337", "O -1.006 0.753 1.653", "H 1.948 0.081 2.814", "H 4.085 0.065 1.685", "H 3.153 -1.999 2.544", "H 1.350 0.289 -0.710", "H 2.518 -1.773 -1.119", "H -0.748 -2.782 1.604", "H -0.546 -3.514 -0.768", "H 1.245 -3.668 0.755", "H -0.903 -0.424 0.467", "H -0.281 0.843 2.295", "H 1.817 2.510 -1.112", "H 1.309 3.901 -1.546", "H -1.819 0.671 2.179", "H -1.430 1.859 -1.097", "H -0.159 2.778 -0.554", "H -1.066 1.881 0.486"]}, "notes_on_the_results": {"doubts": ["By PBE0-D3(BJ), r²SCAN-D4 and ωB97M-V in C-PCM, saddle 2 is lower than saddle 1, so their own lowest path would cross that one."]}, "run_times": ["search by a learned potential (OrbMol-v2) plus a model of solvation, 3 runs (28 atoms): 448 to 900 s each on 32 vCPUs (AMD EPYC).", "convergence of saddles, with the descents to their ends, by B3LYP-D4 in C-PCM water, in PySCF, 3 runs (28 atoms): 1,151 to 1,667 s each on 16 vCPUs (AMD EPYC, Intel Xeon).", "relaxation of the lowest candidates by B3LYP-D4 in C-PCM water, in PySCF, 2 runs (28 atoms): 411 to 665 s each on 16 vCPUs (AMD EPYC).", "vibrations by B3LYP-D4 in C-PCM water, in PySCF, 4 runs (28 atoms): 629 to 1,003 s each on 32 vCPUs (AMD EPYC, Intel Xeon).", "def2-TZVPD single points in PySCF, in four functionals in SMD water, and in ωB97M-V also in C-PCM and a vacuum, 5 runs (28 atoms): 523 to 835 s each on 8 vCPUs (AMD EPYC).", "search by a learned potential (OrbMol-v2) plus a model of solvation, 5 runs (11 to 17 atoms): 46 to 750 s each on 16 vCPUs (AMD EPYC, Intel Xeon).", "relaxation of the lowest candidates by B3LYP-D4 in C-PCM water, in PySCF, 4 runs (7 to 12 atoms): 43 to 123 s each on 4 vCPUs (AMD EPYC).", "vibrations by B3LYP-D4 in C-PCM water, in PySCF, 4 runs (7 to 12 atoms): 86 to 183 s each on 4 vCPUs (AMD EPYC).", "relaxation of the lowest candidates by B3LYP-D4 in C-PCM water, in PySCF, 2 runs (17 atoms): 199 to 1,300 s each on 8 vCPUs (AMD EPYC).", "vibrations by B3LYP-D4 in C-PCM water, in PySCF, 2 runs (17 atoms): 233 to 281 s each on 16 vCPUs (AMD EPYC).", "def2-TZVPD single points in PySCF, in four functionals in SMD water, and in ωB97M-V also in C-PCM and a vacuum, 6 runs (7 to 17 atoms): 76 to 347 s each on 4 vCPUs (AMD EPYC).", "search by a learned potential (OrbMol-v2) plus a model of solvation, 2 runs (7 to 8 atoms): 141 to 193 s each on 4 vCPUs (AMD EPYC)."]}